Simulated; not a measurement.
{"formula": "ZrGeTe4", "space_group": "Cmc2_1", "property": "relaxed structure and ground state", "method": {"name": "PBEsol", "program": "VASP 6.6.1", "in_general": "The crystal is relaxed with density functional theory in VASP, a plane-wave PAW code, using PBEsol, a GGA functional, with spin. DFT starts from a learned potential's guess (PET-MAD or PET-OMat) where that lies near the starting structure, and from the starting structure too where the guess goes far. A few collinear magnetic orders are tried wherever a moment survives, and the relaxation keeps the starting symmetry unless such an order lowers it. All this is at 0 K, for perfectly ordered crystals, without zero-point energy, spin–orbit coupling, a Hubbard U or long-range dispersion forces. VASP gives the energies, forces and stresses, and our own optimiser moves the atoms and the cell, with the stress corrected for the finite cutoff.", "caveats": ["Spin–orbit coupling, which is left out, may narrow or close this gap. In our tests on 257 tellurides, pooled over methods from PBE and r²SCAN to hybrids and G₀W₀, it took 0.2 eV off the gap in the median, and up to 0.6."]}, "structure": {"cell": {"a": 3.957, "b": 15.936, "c": 10.903}, "sites": [["Zr", "4a", 0, 0.1508, 0], ["Ge", "4a", 0, 0.2709, 0.1889], ["Te", "4a", 0, 0.1182, 0.7256], ["Te", "4a", 0, 0.2209, 0.4262], ["Te", "4a", 0, 0.399, 0.6899], ["Te", "4a", 0, 0.4843, 0.4686]], "relaxed_in": "PBEsol", "starting_structure": "a measured one from the Crystallography Open Database", "before_relaxation": {"space_group": "Cmc2_1", "cell": {"a": 3.979, "b": 15.93, "c": 10.996}, "sites": [["Zr", "4a", 0, 0.1516, 0], ["Ge", "4a", 0, 0.2722, 0.1904], ["Te", "4a", 0, 0.1187, 0.7267], ["Te", "4a", 0, 0.221, 0.4236], ["Te", "4a", 0, 0.4, 0.6875], ["Te", "4a", 0, 0.4846, 0.4709]]}}, "values": {"volume_Å3_per_atom": 28.65, "density_g_per_cm3": 6.51, "formation_energy_eV_per_atom": -0.52, "band_gap_eV": 0.14, "least_direct_gap_eV": 0.24, "magnetic_order": "none"}, "measured": ["Measured at 150 K: a = 3.979 Å, b = 15.930 Å and c = 10.996 Å (Lee et al., Acta Crystallographica E, 2007; COD 2215468). The relaxed volume is 1.4% smaller. In the measured cell, the relaxed fractional coordinates put every atom within 0.04 Å of its measured place."], "notes_on_the_results": {"notes": ["Relaxed ZrGeTe₄: space group Cmc2_1, 12 atoms in the primitive cell, 28.65 Å³ per atom, 6.51 g/cm³", "Neighbours: Zr has 1 Ge at 2.81 Å and 7 Te at 2.94 to 3.04 Å. Ge has 5 Te (2 at 2.68, 1 at 2.71 and 2 at 3.35 Å) and 1 Zr at 2.81 Å [2 more Te at 3.48 Å]. Te1 has 2 Ge at 2.68 Å (95° apart) and 1 Zr at 3.04 Å. Te2 has 1 Ge at 2.71 Å and 2 Zr at 2.96 Å. Te3 has 1 Te at 2.77 Å, 2 Zr at 2.97 Å and 2 Ge at 3.35 Å. Te4 has 1 Te at 2.77 Å and 2 Zr at 2.94 Å. The shortest Zr–Zr distance is 3.96 Å and Ge–Ge 3.96 Å.", "The strongest bonds, judged by their lengths, form layers, and the shortest contact between those is Te–Te at 3.56 Å.", "DFT ends in this structure both from the starting structure and from a learned potential's guess.", "Formation energy: −0.520 eV per atom, from hcp Zr (space group P6_3/mmc), Ge (space group Fd-3m) and trigonal Te (space group P3_121).", "Magnetism: no moments survive from a start with parallel spins.", "Band gap (PBEsol): 0.14 eV, indirect, from the zone-boundary point k = (0, 1, 0) to the zone-boundary point k = (0, 0, 0.5). The least direct gap is 0.24 eV, at the zone-boundary point k = (0, 1, 0). Spin–orbit coupling, which is left out, may narrow or close this gap. In our tests on 257 tellurides, pooled over methods from PBE and r²SCAN to hybrids and G₀W₀, it took 0.2 eV off the gap in the median, and up to 0.6. Here k is in the reciprocal axes of the conventional cell."]}, "run_times": {"this_calculation": ["VASP, PBEsol single point, 4 runs (12 atoms): from 48 s (20 k-points, spin-polarised, light settings) to 2.2 min (80 k-points) on 16 vCPUs, summing to 5.8 min.", "The learned potential PET-OMat, finite-difference Hessian to precondition DFT's relaxation, 3 runs (12 atoms): 10 to 11 s each on 4 vCPUs (AMD EPYC), summing to 32 s.", "VASP, PBEsol relaxation, 3 runs (12 atoms): from 2.1 min (20 k-points, 4 steps) to 7.0 min (48 k-points, 7 steps) on 16 vCPUs (AMD EPYC), summing to 13 min.", "VASP, PBEsol single point with band energies (12 atoms, 80 k-points, bands at 120 k-points): 3.4 min on 16 vCPUs (AMD EPYC).", "Together these used 5.9 vCPU-hours."]}}